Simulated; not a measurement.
{"formula": "ZrTaMo2", "space_group": "Imm2", "property": "optical response and colour of a metal", "method": {"name": "r²SCAN", "program": "dft", "known_error": "In our tests on 21 metals, its reflectance near 633 nm missed the measured one by 4 percentage points in the median, but by 19 to 28 in copper, TiN and AuAl₂, and in an earlier test by 38 in VN."}, "notes": ["The spectrum is that of independent particles, without local fields or spin–orbit coupling. The free electrons' damping isn't calculated, but taken as 0.1 eV. The transitions between bands are smeared by 0.1 eV, and their lifetimes, which would smooth peaks and dips, are left out.", "A reflectance is a flat surface's at normal incidence, and the colour is that of its mirror reflection in daylight. They and ε are means over polarisations. The film is free-standing and has that mean ε, and the sunlight is AM1.5G. The sphere is far smaller than the wavelength, and a value for a range is a mean over photon energy.", "The lowest plasmon is taken as the first energy at which ε₁ rises through zero with an ε₂ under 2, or under 5 if that zero is sharp. The strongest peak of energy loss can lie far higher. Over 8 eV ε₁ often grazes zero, so the plasmon can be many eV wide, and another zero could have counted. Its energy hasn't been tested against measurement."], "structure": {"cell": {"a": 3.251, "b": 4.58, "c": 9.461}, "sites": [["Zr", "2a", 0, 0, 0], ["Ta", "2b", 0, 0.5, 0.2319], ["Mo", "2a", 0, 0, 0.4847], ["Mo", "2b", 0, 0.5, 0.7563]], "relaxed_in": "r²SCAN", "starting_structure": "a calculated one from the Alexandria database"}, "values": {"unscreened_plasma_energy_of_free_electrons_eV": 5.73, "least_unscreened_plasma_energy_over_polarisations_eV": 4.93, "polarisation_of_plasmon_and_onset": "along a", "lowest_plasmon_eV": 13.55, "interband_onset_eV": null, "reflectance_percent": {"450 nm": 55, "550 nm": 57, "633 nm": 60, "650 nm": 60}, "permittivity_at_633_nm": {"ε1": -0.78, "ε2": 28}, "interband_ε2": {"0.5 eV": 89, "0.75 eV": 51, "1 eV": 37, "1.25 eV": 31, "1.5 eV": 30, "2 eV": 27, "3 eV": 22, "5 eV": 16}, "plasmonic_quality_−ε1/ε2_at_633_nm": 0.03, "colour_CIELAB": {"L*": 81, "a*": 1, "b*": 3, "C*": 3}, "sunlight_absorbed_by_an_opaque_piece_percent": 36, "daylight_through_a_10_nm_film_percent": 17, "width_of_hyperbolic_range_eV": 0.0, "absorption_of_a_small_sphere_in_water_um2_per_um3": {"400 to 700 nm": 11, "700 to 1350 nm": 4.2}, "mean_interband_ε2_from_800_to_2500_nm": 44}, "ground_state": {"method": "r²SCAN", "program": "dft", "energy_above_hull_meV_per_atom": 93, "magnetic_order": "none"}, "notes_on_the_results": {"notes": ["The free electrons' plasma energy is 5.73 eV (6.6 along a, 5.5 along b and 4.9 along c). The plasmon is given for light polarised along a, where the crystal conducts best. That polarisation's ε₁ first rises through zero at 1.80 eV, but with an ε₂ of 27 that is too damped to count as a plasmon. The lowest zero that is sharp, or has little loss, is the plasmon at 13.55 eV.", "For light polarised along a, the ε₂ of the transitions between bands is already over 1 at 0.3 eV, the lowest energy that is looked at, so no onset is given. A clear window, in which it stays under 1 just above the plasmon, is looked for only where the plasmon lies under 5 eV.", "At 633 nm, by axis, ε is 0.22 + 28i along a, −3.4 + 25i along b and 0.89 + 31i along c.", "The absorption of a small sphere of it in water has no strong, clear peak between 0.5 and 5 eV, but rises to 32 μm² per μm³ by 5 eV. The sphere's plasmon needs ε₁ near −3.5 and a small ε₂.", "From 1.27 eV to 2.87 eV, ε₁ is negative for one polarisation and positive for another, and that is the widest of several such stretches. But to count as hyperbolic it has to be larger in size than ε₂ in both, and no such range is 0.05 eV wide. Within that stretch it comes nearest at 1.43 eV, where ε is −8.6 + 30i along a, −17 + 37i along b and 11 + 28i along c."]}, "run_times": {"this_property": ["r²SCAN single point with independent-particle optics (4 atoms, 960 k-points, 480-point k-mesh for the optics, 70 bands, k·p interpolation between the k-points): 69 s on 4 vCPUs (Intel Xeon)."]}}